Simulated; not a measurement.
{"formula": "HfNiSn", "space_group": "F-43m", "property": "dielectric response", "method": {"name": "r²SCAN perturbation theory, at 0 K", "program": "dft"}, "notes": ["In our tests on crystals that have gaps under 1.5 eV and no Pb or Bi, the electronic permittivity was up to 40% off.", "The indices and the reflectance, at normal incidence, hold well below the gap and above the vibrations, and the polarisability is by Clausius and Mossotti's relation.", "The listed frequencies are harmonic, at Γ and transverse, with each degenerate set given once. Stability away from Γ wasn't calculated.", "The static permittivity is for a cell that keeps its shape, so it leaves out any part from a piezoelectric strain.", "The values leave out spin–orbit coupling.", "The remaining notes are on the crystal's structure and ground state.", "In an intermetallic compound, boride, carbide or silicide of a transition metal, the gap in r²SCAN can be too wide as well as too narrow."], "caution": "Some of these results are doubtful; see the notes after them.", "structure": {"cell": {"a": 6.077}, "sites": [["Hf", "4a", 0, 0, 0], ["Ni", "4c", 0.25, 0.25, 0.25], ["Sn", "4b", 0.5, 0.5, 0.5]], "relaxed_in": "r²SCAN", "starting_structure": "a calculated one from the Materials Project"}, "values": {"static_permittivity": 23.5, "electronic_permittivity": 18.4, "ionic_permittivity": 5.06, "refractive_index": 4.29, "principal_refractive_indices": [4.292, 4.292, 4.292], "birefringence": 0.0, "reflectance_below_the_gap": 0.387, "electronic_polarisability_Å3_per_formula_unit": 11.4, "static_permittivity_tensor": [[23.5, 0, 0], [0, 23.5, 0], [0, 0, 23.5]], "electronic_permittivity_tensor": [[18.4, 0, 0], [0, 18.4, 0], [0, 0, 18.4]], "born_charges_e": [{"site": "Hf", "mean": 2.76}, {"site": "Ni", "mean": -3.7}, {"site": "Sn", "mean": 0.95}], "infrared_active_frequencies_cm-1": [172, 228], "permittivity_that_each_adds": [0.61, 4.45], "other_optical_frequencies_cm-1": [], "highest_polar_longitudinal_frequency_cm-1": 254}, "ground_state": {"method": "r²SCAN", "program": "dft", "energy_above_hull_meV_per_atom": 0, "magnetic_order": "none"}, "notes_on_the_results": {"notes": ["The k-mesh may be coarse for the vibrations. It wasn't refined further, since a small error in their forces would change the static permittivity by under 4%.", "The least direct gap is only 1.41 eV in r²SCAN, whose gaps are usually too narrow, so the electronic permittivity and the figures that grow with it may be too large. In our tests r²SCAN's ε∞ was 7% above measurement in GaAs, but 29% in Cu₂O, whose band edge has d states.", "Of the 5.06 that the ions add to the mean permittivity, 4.45 comes from the vibration at 228 cm⁻¹ (kinetic energy 82% Ni and 14% Sn) and 0.61 from that at 172 cm⁻¹ (53% Sn and 45% Hf). The polar vibrations' mean frequency, weighted by what each adds and taken over inverse squares, is 218 cm⁻¹.", "The lowest optical vibration's kinetic energy is 53% Sn and 45% Hf, and the highest one's 82% Ni and 14% Sn.", "The remaining notes are on the crystal's structure and ground state.", "Learned potentials relaxed some other structures of this formula and put them higher, and DFT didn't calculate them, so one may still be lower."], "on_the_method": {"known_error": "In our tests against measurements, in r²SCAN, electronic permittivities over 5, in transition metals' compounds, were typically 16% too high (12 crystals), and static ones from 20 to 40 were 16% off (20, mostly measured at room temperature)."}}, "run_times": {"this_property": ["r²SCAN DFPT Γ-point phonons, permittivity and Born charges with their ground state (3 atoms, 7×7×7 k-mesh, further k-points of its own for the field's response): 38 s on 4 vCPUs (Intel Xeon Platinum 8259CL)."]}}